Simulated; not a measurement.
{"step": "Ru(dmbd)(CO)3* + O* → Ru(dmbd)(CO)2* + CO2*", "covered_by": "O*, 8 in the cell, or 5.0 a nm²", "abbreviations": {"dmbd": "2,3-dimethylbutadiene, C6H10"}, "face": "Ru(0001)", "about": "Part of a network of reactions for the thermal atomic layer deposition of Ru on itself. The slab was cut from the crystal at rev-vdW-DF2's lattice (a = 2.711, c = 4.276 Å), and is 6.4 Å thick, with its lowest 50% of atoms held. In rev-vdW-DF2's tests of this slab with Cl, CO and an adatom, a finer k-mesh than the energies' moved an energy of adsorption by up to 0.01 eV (0.5%), a wider cell (where the site was the same) by 0.01 eV (0.6%), and more held layers by 0.07 eV (3.3%), where the percentages are of those energies' mean size.", "method": "Plane-wave PAW DFT in our DFT code. rev-vdW-DF2 made the structures and vibrations, from starts that learned potentials proposed, and r²SCAN+rVV10, optB88-vdW and RPBE are single points on those structures. optB88-vdW is close kin to rev-vdW-DF2, so their agreement shows little. RPBE has no dispersion, so it binds large fragments too weakly, to the slab and to each other. A star marks what is adsorbed. Energies are electronic, with no zero-point energy unless they say so. PET-MAD ran with D3 dispersion. The slab is Ru100, with its lowest 50 atoms held, in a cell of 1.59 nm² by 25 Å, with a dipole correction. Its k-mesh is 2×2 shifted for structures and 3×3 shifted for energies, which are extrapolated from a Gaussian smearing of 0.2 eV. Each energy had a search for lower electronic states. rev-vdW-DF2's also tested for a magnet, and the other methods have spin only where it found one. In a bond or a structure the slab's atoms are marked (s) and the layer's (l), and z is from the slab's highest atom under the layer alone. Atoms count as bonded within 1.22 times the sum of their covalent radii plus 0.1 Å, and hollows of different stacking aren't told apart. Wavenumbers are with the slab held still, so by the reduced mass the stretch of a bond to one of its atoms is too low, by up to about half where that atom is much the lighter. The layer is held still too, so the stretch of a heavy atom's bond to one of its light atoms can be several times too low. The layer's copies are spectators, and whatever the equation names is added to them. Every structure has that same count, which stay whole on the slab but are arranged anew, and its energy is taken against the layer alone, as its own search arranged it, which needn't be the lowest way. What is added can squeeze the spectators into the rest of a small cell, which can cost more than on a wide face at this coverage. Only a metal atom that is added, bare or in a complex, may bond to spectators, and not if one of its ligands is their like. Any other bond to one counts as another species, and so as another step. Whether such a layer would form, or last at a process's temperature, isn't tested here. Each reactant and product is at its lowest found, in a cell of its own with the whole layer. But Ru(dmbd)(CO)3* was sought by landing the free molecule, so a lower form may lie behind a barrier. A path may pass through such a form, and the values still count from the given one.", "the_layer_alone_in_rev-vdW-DF2": {"copies_by_their_bonds": {"O to 3 Ru": 8}}, "search": "The learned potential PET-MAD began 36 scans and 80 guesses with the bonds half made, tried tops in 96 further arrangements of the spectators, and refined the lowest. DFT tried 2 of its lowest paths, and a lower one may exist. Moves between sites, of the spectators too, are taken to be faster than the step.", "known_errors": ["Against 15 barriers of small molecules on Ru, Rh, Ir and NiAl, derived from measurements (three are those of functionals that match molecular beams, one of them RPBE), the mean absolute error was 0.41 eV (46% of the mean size) in rev-vdW-DF2, 0.50 (55%) in r²SCAN+rVV10, 0.35 (39%) in optB88-vdW and 0.16 (18%) in RPBE. On average rev-vdW-DF2 put the 7 from the gas 0.56 eV (77%) too low, the 5 splittings on the surface 0.29 eV (31%) too low and the 3 recombinations 0.28 eV (22%) too high. In rev-vdW-DF2, 29 differences between them of over 0.2 eV (0.87 on average) were 58% off, and 86% had the right sign. So rev-vdW-DF2 missed our pass mark (0.2 eV and 25%, with differences under 50% off and 85% right in sign). RPBE met it. Trends between faces are barely tested. No measured case had a halogen, a precursor or a large ligand, or was on Mo or a silicide.", "In all 26 whole reactions that were checked against tabulated enthalpies (of metal halides, carbonyls and RuO₄), all four methods put the way from the gaseous precursor to the film too far uphill, by a mean 1.6 to 1.9 eV a molecule (47% to 57% of the mean size). Their spread doesn't show this error, and how it's shared among the steps is unknown.", "That check is of clean faces. Among spectators only two values were checked, water's binding among O on Ru and CO's barrier to burning among O on Rh (with 0.44 of a layer, against the measured 0.5), and the mean absolute error was 0.18 eV (20% of the mean size) in rev-vdW-DF2, 0.33 (37%) in r²SCAN+rVV10, 0.18 (21%) in optB88-vdW and 0.27 (30%) in RPBE. These are too few for a pass.", "A lower arrangement may exist. A fragment that is no step's reactant has seldom had such a start.", "Of 161 random states and tops on covered faces, a search twice as long from another seed found one lower by over 0.1 eV for 29 (18%), by 1.12 eV at most, and only a higher one for 25. It found one for 1 of the 2 that had none.", "In 14 random cases with no spin in the narrower cells, VASP's r²SCAN+rVV10 gave the saddles' heights over their two ends within 0.008 eV of this program's on average (1.0% of their mean size), and 0.04 eV at worst."], "outcome": "On the lowest proposed path DFT couldn't converge this step's saddle, so the barrier is only an estimate, which may be too high or too low. The top is no stationary point: DFT relaxed it with its reacting coordinates held where PET-MAD's path was highest, and with springs on any other bond within the adsorbate that was about to part. ", "in_rev-vdW-DF2": {"apart": {"Ru(dmbd)(CO)3*": "Ru to 3 Ru; C to 3 Ru (×3); O to 1 Ru (×3)", "O*": "O to 3 Ru"}, "at_the_top": {"bonds_to_the_slab_Å": {"Ru1–Ru(s)": [2.69, 2.77, 2.89], "C18–Ru(s)": [2.02, 2.51], "O19–Ru(s)": [2.32], "C20–Ru(s)": [2.23], "C22–Ru(s)": [2.05, 2.33], "O23–Ru(s)": [2.21], "O24–Ru(s)": [2.04, 2.08]}, "own_bonds_Å": {"Ru1–C2": 2.2, "Ru1–C5": 2.22, "C2–C5": 1.43, "C5–C6": 1.5, "Ru1–C10": 2.22, "C5–C10": 1.44, "Ru1–C11": 2.22, "C10–C11": 1.43, "C10–C14": 1.5, "Ru1–C18": 2.09, "C18–O19": 1.22, "Ru1–C20": 2.19, "C20–O21": 1.19, "Ru1–C22": 2.07, "C22–O23": 1.23, "C20–O24": 1.77}, "bader_charges_e": {"Ru1": 0.65, "C2": -0.1, "C5": -0.06, "C6": 0.04, "C10": -0.06, "C11": -0.14, "C14": 0.03, "C18": 0.56, "O19": -1.09, "C20": 0.92, "O21": -1.11, "C22": 0.49, "O23": -1.07, "O24": -0.8}, "work_function_eV": {"the_layer_alone": 5.69, "with_it": 5.08}, "wavenumbers_cm-1": "401i 44 58 71 83 98 118 132 141 152 164 178 193 203 224 237 262 271 293 303 315 321 337 348 367 383 393 395 430 436 444 471 482 493 585 589 713 773 828 893 926 967 978 980 987 1010 1018 1174 1274 1332 1365 1367 1386 1418 1430 1446 1450 1467 1477 1491 1530 1701 2941 2941 2994 3017 3032 3043 3045 3061 3113 3123", "to_the_nearest_spectators_Å": ["H13–O(l) 2.49", "O23–O(l) 3.16", "O21–O(l) 3.54"]}}, "notes": ["Some of the clean face's values are from a cell of another width.", "The clean face's top is no saddle."], "doubts": ["Some of these results are doubtful; see the notes after them."], "notes_on_the_results": {"doubts": ["Ru(dmbd)(CO)3* on the clean face has a ligand that touches its Ru only by another atom than the usual C, which is 2.70 Å away.", "In rev-vdW-DF2 1 of 4 starts of Ru(dmbd)(CO)3* on the clean face didn't stay as they were. The lowest of those became Ru(dmbd)(CO)2* + CO*, 0.15 eV above the given state, which may be short-lived."]}, "run_times": ["a search for a fragment's layers with the learned potential PET-MAD (137 atoms): 3,325 s on 16 vCPUs (AMD EPYC).", "anneals by molecular dynamics, and relaxations with a learned potential, and not DFT (108 atoms): 91 s on one shared H100.", "relaxations with a learned potential, and not DFT (108 atoms): 1 s on one shared H100.", "rev-vdW-DF2 relaxation of a slab in our DFT code, 4 runs (108 atoms): 76 to 169 s each on 16 vCPUs (AMD EPYC).", "rev-vdW-DF2 single point on a slab in our DFT code, with a search for lower electronic states, 4 runs (108 to 132 atoms): 48 to 1,250 s each on 16 vCPUs (AMD EPYC).", "a search for a fragment's poses with the learned potential PET-MAD (123 atoms): 978 s on 16 vCPUs (AMD EPYC).", "a search for a step's saddles with the learned potential PET-MAD, 2 runs (124 to 132 atoms): 3,912 to 4,287 s each on 16 vCPUs (AMD EPYC).", "a search for a fragment's poses among spectators with the learned potential PET-MAD (131 atoms): 1,073 s on 16 vCPUs (AMD EPYC).", "rev-vdW-DF2 search for a saddle and its ends in our DFT code, with the learned potential PET-MAD choosing the steps (132 atoms): 11,411 s on 16 vCPUs (AMD EPYC).", "r²SCAN+rVV10 single point on a slab in our DFT code, with a search for lower electronic states, 2 runs (108 to 132 atoms): 403 to 489 s each on 16 vCPUs (AMD EPYC).", "optB88-vdW single point on a slab in our DFT code, with a search for lower electronic states, 2 runs (108 to 132 atoms): 111 to 172 s each on 16 vCPUs (AMD EPYC).", "RPBE single point on a slab in our DFT code, with a search for lower electronic states, 2 runs (108 to 132 atoms): 74 to 96 s each on 16 vCPUs (AMD EPYC).", "rev-vdW-DF2 force constants of an adsorbate by finite differences in our DFT code, 4 runs (132 atoms): 1,508 to 1,741 s each on 16 vCPUs (AMD EPYC)."]}